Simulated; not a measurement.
{"formula": "KRuF6", "space_group": "R-3m", "property": "effective masses", "method": {"name": "r²SCAN without spin–orbit coupling or phonons, as the bare bands' conductivity masses, averaged over each edge's carriers at 300 K", "program": "The DFT code and BoltzTraP2 26.3.1"}, "notes": ["A carrier's mass is the harmonic mean over directions.", "The distance to the next band is the least at one k-point, among the states within 0.1 eV of the edge.", "The moments are held in their order, which a real crystal may have lost at 300 K. Another order, even of nearly the same energy, can halve or double a heavy mass.", "Values are capped at 50 mₑ. A heavier mass is only rough, and the interpolation's noise can make it far too light.", "The remaining notes are on the crystal's structure and ground state.", "r²SCAN can choose the wrong magnetic order, or give one to a crystal that really has none."], "caution": "Some of these results are doubtful; see the notes after them.", "structure": {"cell": {"a": 7.518, "c": 7.301}, "sites": [["K", "3a", 0, 0, 0], ["Ru", "3b", 0, 0, 0.5], ["F", "18h", 0.1156, 0.8844, 0.6515]], "relaxed_in": "r²SCAN", "starting_structure": "a calculated one from the Alexandria database"}, "values": {"electron_mass_mₑ": "over 50", "electron_masses_by_direction_mₑ": {"in the ab plane": "over 50", "along c": "over 50"}, "electron_density_of_states_mass_mₑ": "over 50", "distance_to_the_next_conduction_band_of_its_spin_eV": 0.0, "hole_mass_mₑ": "over 50", "hole_masses_by_direction_mₑ": {"in the ab plane": "over 50", "along c": "over 50"}, "hole_density_of_states_mass_mₑ": 49, "effective_density_of_valence_states_at_300_K_per_cm3": 8.7e+21, "distance_to_the_next_valence_band_of_its_spin_eV": 0.0}, "ground_state": {"method": "r²SCAN", "program": "dft", "energy_above_hull_meV_per_atom": 0, "magnetic_order": "antiferromagnetic"}, "notes_on_the_results": {"notes": ["Electrons: 310 mₑ in the ab plane and 230 along c, with a harmonic mean of 280. Their density-of-states mass, with all bands and valleys, is 63 mₑ. Two bands of one spin meet at the edge, to within 5 meV.", "Holes: 84 mₑ in the ab plane and 150 along c, with a harmonic mean of 98. Their density-of-states mass, with all bands and valleys, is 49.3 mₑ. At the edge's own wavevector, the next band of its spin lies 0.07 eV lower. Among the states within 0.1 eV of the edge, that vertical distance falls to zero.", "The gap of these bands, 2.27 eV, is well under HSE06's, 3.90, so their edges may be other states than the real ones, or have other shapes.", "The magnetic cell is twice as large as the crystal's primitive cell. That folds the bands, so the next band can be the same one, brought from another wavevector.", "The remaining notes are on the crystal's structure and ground state.", "The crystal's relaxation began in space group C2/m with 8 atoms in the primitive cell, and ended within 0.03 Å of the higher symmetry of space group R-3m.", "Without a U, the gap in r²SCAN of a compound with moments on an open d shell can be several times too narrow.", "The ground state leaves out spin–orbit coupling, which is strong on Ru, and can change or remove the moments, and with them the order and any gap."], "on_the_method": {"known_error": "We have no test on magnets or on bands as narrow as its electrons' and holes', whose masses depend strongly on the functional, and whose real carriers often hop as small polarons."}}, "run_times": {"this_property": ["r²SCAN single point with band energies, 4 runs (16 atoms, 180 k-points, spin-polarised): from 16 s (bands at 32 k-points) to 79 s (bands at 320 k-points) on 16 vCPUs (Intel Xeon), summing to 2.9 min.", "BoltzTraP2, band interpolation and Boltzmann transport (16 atoms, 12 bands, 76 irreducible k-points): 8 s on 4 vCPUs (AMD EPYC).", "Together these used 47 vCPU-minutes."]}}